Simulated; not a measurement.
{"property": "core-level binding energies and their shifts (XPS)", "surface": "amorphous Si₃N₄ with 4.3 F and 4.3 NH per nm²", "species": "NH3 (ammonia), adsorbed whole. Its N is bonded to 1 Si of the surface. It donates 1 hydrogen bond.", "structure_from": "r²SCAN+rVV10 in our DFT code relaxed it, after a search with a learned potential. It's the lowest structure found in which the adsorbate stays whole, and its reactions, which may lead lower, weren't searched for. In that functional it lies at -0.81 eV from the clean slab and the free adsorbate.", "series": ["Core levels after adsorption of the hydrides of C, N, O and F on amorphous Si₃N₄ with 4.3 F and 4.3 NH per nm², changing the element", "Core levels after adsorption of NHx on amorphous Si₃N₄ with 4.3 F and 4.3 NH per nm², changing the number of H"], "slab": "The slab was cut from a glass that learned NEP potentials quenched from the melt, and that r²SCAN+rVV10 relaxed to zero stress. Its lower part is held, and the cut bonds there are capped with H. The learned PET-MAD-S 1.6 annealed both the glass and the slab's top, and r²SCAN+rVV10 then chose among several forms. Here its cell has 31 Si, 42 N, 21 H and 5 F in all, on 1.16 nm², which makes 0.86 of the added species per nm². This is one patch of 1.2 nm² of one glass, whose sites differ from each other and from other patches'. Its top has tetrahedra that share an edge, which may be unusually reactive. The clean face is metastable, as a rearranged form of a slab of 95 atoms lies about 1.7 eV lower in r²SCAN+rVV10.", "definition": "A binding energy is the energy that takes one electron out of that atom's core shell, with the other electrons relaxed and the nuclei held, as in the main line of an X-ray photoelectron spectrum (XPS). It counts from the clean face's vacuum level, with the substrate's own lines held where they are on the clean face, as spectra are aligned in practice. A measured spectrum counts from the sample's Fermi level, and so lies several eV lower, so it's the distances between the lines here, the substrate's included, that compare with one. A shift is this line less the other, so that a positive one is a higher binding energy. Its initial-state part is the change in the depth of the shell's Kohn–Sham level without a hole, and its final-state part is the rest, which is negative where the hole is better screened. Satellites, multiplets and vibrations are left out.", "method": "Plane-wave PAW DFT in VASP 6.6.1, in r²SCAN, HSE06 and PBEsol, all on that one structure, with a cutoff of 450 eV, real-space projectors, Gaussian smearing of 0.05 eV, the Γ point, and the Coulomb kernel cut off across the vacuum. The PAW files are Si_GW, N_GW, H and F. Each energy is the difference of two self-consistent total energies, with and without the hole (ΔSCF). The hole is spherical and has no spin, and the rest of the core is frozen. The runs have no spin. The electron leaves the slab. Our own classical correction turns the thin slab, with a hole in every cell, into a thick solid with one hole. It treats the hole as a charge in a layered dielectric (after Komsa and Pasquarello, Phys. Rev. Lett. 110, 095505, 2013), whose permittivity is the slab's own answer to a field in r²SCAN. With a hole the bands' fillings are held, with few or no empty bands, so VASP's warnings of too few bands and of their order are expected. The energy is minimised until a step gains under 3 meV, or for at most 16 steps (twice, if those still gain over 30), in PBEsol from the ground state's orbitals, and then in each other functional from the last one's. That aims at the state which grows out of the ground state, though where the hole pulls an empty level down, electrons can drift into it. Charges are Bader's, from critic2, and count the hole's own. They're only a rough guide to a shift, since a hole makes its atom's basin swell, and the border between two atoms of one element moves easily. So a species' gain of Bader electrons overstates what the hole draws from the slab, most of all where its atom is bonded to the surface. A bond here is a distance within about 0.4 Å of the sum of two covalent radii.", "scale": "The calculation gives only differences, so each functional is made to match one measured line of each element, which no shift depends on: N 1s at 405.52 eV in NH3 gas (as given by Jana and Herbert, 2023); Si 2p3/2 at 107.1 eV in SiH4 gas (our estimate from the 107.3 eV that Ozaki et al., 2016 give for Si 2p, which we take for the doublet's centre).", "known_errors": "Our lab check was on OH, water and small molecules on oxides, half of them on TiO₂. r²SCAN missed 14 measured shifts between two lines of one element in one sample by 0.30 eV on average, or 11% of their mean size (HSE06 by 0.31 eV and PBEsol by 0.29 eV), and by 1.1 at most, and had the right sign in 14 of the 14 of 0.2 eV or more. It missed 4 distances between lines of unlike elements by 0.34 eV on average, or 0.16% (HSE06 by 0.26 eV and PBEsol by 0.53 eV), and by 0.5 at most. That met our own marks. It had no case like this one, with such a species on this sort of substrate, so these values' errors may be larger. On the molecules by which we chose the PAW files, r²SCAN's shifts differed on average from those of all-electron PySCF, whose whole core relaxes, by 0.04 eV for N (1%; 8 molecules; 0.02 eV in the final-state part alone) and 0.18 eV for Si (7%; 6 molecules; 0.11 eV in the final-state part alone). In tests on a few insulators and semiconductors, a line moved by 0.03 eV on average and 0.16 at most with the holes twice as far apart, at the same coverage (21 holes, in PBEsol); by 0.03 eV on average and 0.10 at most with a thicker slab (9 holes, in PBEsol); by 0.01 eV on average and 0.08 at most with a finer k-mesh (15 holes, in PBEsol); by 0.03 eV on average and 0.13 at most with a cutoff of 600 eV and exact projectors (9 holes, in r²SCAN). Between our thin slabs of one compound, the distance of the substrate's own lines from each other varies by up to about 0.4 eV (0.7 in SrTiO₃). No shift of a surface species from a free molecule was checked against measurements, and such a one also has the error of the face's vacuum level. The lines are for this coverage, and include the field of the species in the other cells. In three PBEsol tests outside metals, a quarter of the coverage moved a line by 0.14 to 0.37 eV, or 14 to 27% of the species' change to the vacuum level. A line also depends on its structure: bonds 0.02 Å shorter moved one molecule's Hf 4f by 0.22 eV.", "substrate": {"about": "Its own lines are of a hole on one atom near the clean slab's middle, which is only 5 Å under its outermost atoms, moved by their initial-state shifts to the mean of that element's atoms there.", "binding_energy_eV": {"Si 2p3/2": {"r²SCAN": 107.01, "HSE06": 107.09, "PBEsol": 106.86}, "N 1s": {"r²SCAN": 402.81, "HSE06": 402.91, "PBEsol": 402.93}}, "standard_deviation_of_those_atoms'_levels_in_r²SCAN_eV": {"Si": 0.25, "N": 0.38}, "electronic_permittivity_in_the_slab's_middle_in_r²SCAN": 4.1, "change_of_the_vacuum_level_from_the_clean_face's_in_r²SCAN_eV": -0.7}, "lines": [{"line": "N 1s", "atom": "N1", "which_is": "N in NH3, bonded to 3 H, and to Si of the surface", "atoms_like_it_with_itself": 1, "bond_lengths_ang": {"H": [1.01, 1.02, 1.02], "surface Si": [2.01]}, "hydrogen_bonds": ["donated to N, 2.07 Å from the H"], "height_over_the_clean_face's_outermost_heavy_atom_ang": 0.1, "binding_energy_eV": {"r²SCAN": 406.23, "HSE06": 406.27, "PBEsol": 406.13}, "shifts": [{"from": "the substrate's own line", "eV": {"r²SCAN": 3.42, "HSE06": 3.36, "PBEsol": 3.2}, "initial-state_part_in_r²SCAN_eV": 2.13, "final-state_part_in_r²SCAN_eV": 1.29}, {"from": "free NH3's N bonded to 3 H", "eV": {"r²SCAN": 0.71, "HSE06": 0.75, "PBEsol": 0.61}, "initial-state_part_in_r²SCAN_eV": 2.68, "final-state_part_in_r²SCAN_eV": -1.97}], "in_r²SCAN": {"bader_charge_without_and_with_the_hole_e": [-1.38, -1.39], "species'_gain_of_bader_electrons_with_the_hole": 0.19, "correction_for_the_hole's_images_already_included_eV": 2.47}}, {"line": "Si 2p3/2", "atom": "Si2", "which_is": "surface Si bonded to 4 N, and to N of the species", "atoms_like_it_with_itself": 1, "bond_lengths_ang": {"N": [1.74, 1.79, 1.83, 1.87], "species N": [2.01]}, "height_over_the_clean_face's_outermost_heavy_atom_ang": -1.5, "binding_energy_eV": {"r²SCAN": 107.16, "HSE06": 107.24, "PBEsol": 107.01}, "shifts": [{"from": "the substrate's own line", "eV": {"r²SCAN": 0.15, "HSE06": 0.15, "PBEsol": 0.15}, "initial-state_part_in_r²SCAN_eV": 0.09, "final-state_part_in_r²SCAN_eV": 0.06}], "in_r²SCAN": {"bader_charge_without_and_with_the_hole_e": [3.07, 2.89], "correction_for_the_hole's_images_already_included_eV": 2.22}}], "agreement_of_the_functionals": {"shifts_whose_sign_they_agree_on": 3, "shifts_whose_sign_they_disagree_on": 0, "their_mean_span": "0.12 eV, or 8% of the shifts' mean size"}, "clean_face's_top_atoms'_binding_energies_in_r²SCAN_eV": ["N bonded to H and 2 Si, 1.8 Å deep: 403.38", "Si bonded to F and 3 N, 2.2 Å deep: 107.42", "Si bonded to F and 3 N, 1.5 Å deep: 107.99", "Si bonded to 4 N, 3.0 Å deep: 107.02", "N bonded to 3 Si, 3.1 Å deep: 402.11", "N bonded to 3 Si, 2.1 Å deep: 403.18"], "structure": {"about": "In Å, with z along the outward normal. The atoms with lines are numbered, and the rest of the species and the slab's nearest atoms follow.", "cell_ang": [[10.728, 0.0, 0.0], [0.593, 10.854, 0.0], [0.0, 0.0, 20.0]], "atoms": ["N1 0.00 0.00 0.00", "Si2 -1.09 0.59 -1.59", "H 0.98 0.13 -0.27", "H -0.20 0.56 0.82", "H -0.15 -0.98 0.22", "N -2.54 0.06 -0.78", "N -0.38 2.22 -1.40", "N -0.22 -0.67 -2.59", "N -2.26 1.01 -2.98", "N 1.92 0.62 -2.04", "H -2.54 -0.65 -0.06", "Si -3.35 -0.10 -2.29", "H 2.87 0.85 -1.77", "Si 1.03 2.05 -2.46", "N 0.13 1.91 -3.93", "Si -1.29 -1.57 -3.62", "Si 1.45 -0.72 -3.10", "Si -1.43 3.60 -1.53", "F 3.78 -1.10 -0.90", "N -2.89 -1.61 -2.99", "Si -2.83 2.40 -3.80", "F -1.86 -3.71 -0.95"]}, "run_times": ["the ground state of a slab in VASP, in PBEsol and then r²SCAN and then HSE06, with its answer to a field (99 atoms): 483 s on 16 vCPUs (AMD EPYC).", "a core hole of a slab in VASP, in PBEsol and then r²SCAN and then HSE06, 2 runs (99 atoms): 307 to 320 s each on 16 vCPUs (AMD EPYC, Intel Xeon)."]}